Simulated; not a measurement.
{"formula": "CrRh3S4", "space_group": "P-43m", "property": "electric field gradients and quadrupole couplings", "method": {"name": "r²SCAN", "program": "dft", "known_error": "In our tests on 74 crystals, 83 quadrupole couplings of various elements lay typically 10% from the measured ones, and within 25% four times in five, though small ones can be far off."}, "notes": ["The gradients are for atoms at rest. Vzz is the tensor's principal value of largest size. A coupling is the size of eQVzz/h, for the isotope's tabulated quadrupole moment Q (Stone, IAEA, INDC(NDS)-0833, 2021)."], "caution": "Some of these results are doubtful; see the notes after them.", "structure": {"cell": {"a": 5.436}, "sites": [["Cr", "1a", 0, 0, 0], ["Rh", "3d", 0.5, 0, 0], ["S", "4e", 0.231, 0.231, 0.231]], "relaxed_in": "r²SCAN", "starting_structure": "a calculated one from the Alexandria database"}, "values": {"sites": {"Cr": {"Vzz_1e21_V_per_m2": 0.0}, "Rh": {"Vzz_1e21_V_per_m2": -2.97, "asymmetry": 0.0}, "S": {"Vzz_1e21_V_per_m2": -8.71, "asymmetry": 0.0, "Vzz_axis": "along ⟨111⟩ (towards a neighbouring Cr)", "isotope": "33S", "quadrupole_coupling_size_MHz": 14.6, "highest_NQR_line_MHz": 7.31}}}, "ground_state": {"method": "r²SCAN", "program": "dft", "energy_above_hull_meV_per_atom": 205, "magnetic_order": "none"}, "notes_on_the_results": {"notes": ["Among the atoms of S, Vzz lies along 4 different directions.", "By Löwdin's projections, S's p orbital along the axis of Vzz holds 1.54 electrons, and the two across it 1.38 each on average. These counts move charge from anions to cations, so they compare only between sites with like neighbours, and to about 0.03 electron. In our tests an imbalance of under 0.2 electron followed the gradient poorly.", "At Rh, a coarser mesh of k-points may change the gradient by up to a quarter, or by 0.04 × 10²¹ V/m² where it is small."]}, "run_times": {"this_property": ["r²SCAN single point with electric field gradients, 2 runs (8 atoms): 19 s (1,372 k-points) and 30 s (2,916 k-points) on 4 vCPUs (AMD EPYC).", "r²SCAN single point (8 atoms, 9×9×9 k-mesh): 15 s on 4 vCPUs (AMD EPYC).", "Together these used 4.3 vCPU-minutes."]}}